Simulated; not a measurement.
{"step": "SiH3Cl* → SiH2Cl* + H*", "covered_by": "(EtCp)*, 3 in the cell, or 1.9 a nm²", "abbreviations": {"EtCp": "ethylcyclopentadienyl, C7H9"}, "face": "NiSi(111)", "about": "Part of a network of reactions for the thermal atomic layer deposition of NiSi on itself. The slab was cut from the crystal at rev-vdW-DF2's lattice (a = 5.156, b = 3.364, c = 5.600 Å), and is 8.2 Å thick, with its lowest 57% of atoms held and Ni and Si outermost. In rev-vdW-DF2 it had the lowest surface energy, by only 1 to 3%, of 39 endings of 9 low-index faces that aren't polar, each in its smallest cell, at chemical potentials midway between those of the film's equilibria with its two neighbouring solids. In rev-vdW-DF2's tests of this slab with Cl, CO and an adatom, a finer k-mesh than the energies' moved an energy of adsorption by up to 0.01 eV (0.8%), a wider cell (where the site was the same) by 0.009 eV (0.7%), and more held layers by 0.03 eV (2.3%), where the percentages are of those energies' mean size.", "method": "Plane-wave PAW DFT in our DFT code. rev-vdW-DF2 made the structures and vibrations, from starts that learned potentials proposed, and r²SCAN+rVV10, optB88-vdW and RPBE are single points on those structures. optB88-vdW is close kin to rev-vdW-DF2, so their agreement shows little. RPBE has no dispersion, so it binds large fragments too weakly, to the slab and to each other. A star marks what is adsorbed. Energies are electronic, with no zero-point energy unless they say so. PET-MAD ran with D3 dispersion. The slab is Ni56Si64, with its lowest 68 atoms held, in a cell of 1.54 nm² by 27.5 Å, with a dipole correction. Its k-mesh is 2×2 shifted for structures and 3×3 shifted for energies, which are extrapolated from a Gaussian smearing of 0.2 eV. Each energy had a search for lower electronic states. rev-vdW-DF2's also tested for a magnet, and the other methods have spin only where it found one. In a bond or a structure the slab's atoms are marked (s) and the layer's (l), and z is from the slab's highest atom under the layer alone. Atoms count as bonded within 1.22 times the sum of their covalent radii plus 0.1 Å, and hollows of different stacking aren't told apart. Wavenumbers are with the slab held still, so by the reduced mass the stretch of a bond to one of its atoms is too low, by up to about half where that atom is much the lighter. The layer is held still too, so the stretch of a heavy atom's bond to one of its light atoms can be several times too low. The layer's copies are spectators, and whatever the equation names is added to them. Every structure has that same count, which stay whole on the slab but are arranged anew, and its energy is taken against the layer alone, as its own search arranged it, which needn't be the lowest way. What is added can squeeze the spectators into the rest of a small cell, which can cost more than on a wide face at this coverage. Only a metal atom that is added, bare or in a complex, may bond to spectators, and not if one of its ligands is their like. Any other bond to one counts as another species, and so as another step. Whether such a layer would form, or last at a process's temperature, isn't tested here. Each reactant and product is at its lowest found, in a cell of its own with the whole layer. But SiH3Cl* was sought by landing the free molecule, so a lower form may lie behind a barrier. A path may pass through such a form, and the values still count from the given one.", "the_layer_alone_in_rev-vdW-DF2": {"copies_by_their_bonds": {"C to 1 Si (×3)": 3}}, "search": "The learned potential PET-MAD began 18 scans and 40 guesses with the bonds half made, tried tops in 64 further arrangements of the spectators, and refined the lowest. DFT tried 4 of its lowest paths, and a lower one may exist. Moves between sites, of the spectators too, are taken to be faster than the step.", "known_errors": ["Against 15 barriers of small molecules on Ru, Rh, Ir and NiAl, derived from measurements (three are those of functionals that match molecular beams, one of them RPBE), the mean absolute error was 0.41 eV (46% of the mean size) in rev-vdW-DF2, 0.50 (55%) in r²SCAN+rVV10, 0.35 (39%) in optB88-vdW and 0.16 (18%) in RPBE. On average rev-vdW-DF2 put the 7 from the gas 0.56 eV (77%) too low, the 5 splittings on the surface 0.29 eV (31%) too low and the 3 recombinations 0.28 eV (22%) too high. In rev-vdW-DF2, 29 differences between them of over 0.2 eV (0.87 on average) were 58% off, and 86% had the right sign. So rev-vdW-DF2 missed our pass mark (0.2 eV and 25%, with differences under 50% off and 85% right in sign). RPBE met it. Trends between faces are barely tested. No measured case had a halogen, a precursor or a large ligand, or was on Mo or a silicide.", "That check is of clean faces. Among spectators only two values were checked, water's binding among O on Ru and CO's barrier to burning among O on Rh (with 0.44 of a layer, against the measured 0.5), and the mean absolute error was 0.18 eV (20% of the mean size) in rev-vdW-DF2, 0.33 (37%) in r²SCAN+rVV10, 0.18 (21%) in optB88-vdW and 0.27 (30%) in RPBE. These are too few for a pass.", "A lower arrangement may exist. A fragment that is no step's reactant has seldom had such a start.", "Of 161 random states and tops on covered faces, a search twice as long from another seed found one lower by over 0.1 eV for 29 (18%), by 1.12 eV at most, and only a higher one for 25. It found one for 1 of the 2 that had none.", "In 14 random cases with no spin in the narrower cells, VASP's r²SCAN+rVV10 gave the saddles' heights over their two ends within 0.008 eV of this program's on average (1.0% of their mean size), and 0.04 eV at worst."], "outcome": "On the lowest proposed path DFT found no saddle, and its start relaxed straight to the products. The top is no stationary point: DFT relaxed it with its reacting coordinates held where PET-MAD's path was highest, and with springs on any other bond within the adsorbate that was about to part.", "top_above_the_reactants_eV": {"covered": {"rev-vdW-DF2": 0.18, "r²SCAN+rVV10": 0.19, "optB88-vdW": 0.17, "RPBE": 0.01, "range": "0.18 eV, 131% of their mean size (0.02 eV without RPBE)"}, "clean": {"rev-vdW-DF2": 0.17, "r²SCAN+rVV10": 0.14, "optB88-vdW": 0.22, "RPBE": 0.27}}, "top_above_the_free_molecule_eV": {"covered": {"rev-vdW-DF2": -0.39, "r²SCAN+rVV10": -0.51, "optB88-vdW": -0.32, "RPBE": 0.32, "range": "0.83 eV, 216% of their mean size (0.19 eV without RPBE)", "signs": "differ, but only by RPBE's"}, "clean": {"rev-vdW-DF2": -0.18, "r²SCAN+rVV10": -0.23, "optB88-vdW": -0.19, "RPBE": 0.45}}, "top_above_the_products_eV": {"covered": {"rev-vdW-DF2": 1.27, "r²SCAN+rVV10": 1.34, "optB88-vdW": 1.43, "RPBE": 1.39, "range": "0.16 eV, 12% of their mean size (0.16 eV without RPBE)"}, "clean": {"rev-vdW-DF2": 1.43, "r²SCAN+rVV10": 1.61, "optB88-vdW": 1.47, "RPBE": 1.48}}, "reaction_energy_eV": {"covered": {"rev-vdW-DF2": -1.08, "r²SCAN+rVV10": -1.15, "optB88-vdW": -1.26, "RPBE": -1.38, "range": "0.30 eV, 25% of their mean size (0.18 eV without RPBE)", "signs": "agree"}, "clean": {"rev-vdW-DF2": -1.26, "r²SCAN+rVV10": -1.47, "optB88-vdW": -1.24, "RPBE": -1.21}}, "entrance": "PET-MAD pressed the molecule through the layer onto the slab and lifted it off in several ways, and DFT relaxed only the highest point of the lowest one or two, with the height of its centre held and springs that keep its bonds from stretching far, which can raise it. A point whose layer then moved by over 0.8 Å is passed over, so the easiest way in may be lower. It lay 5.0 Å from the slab, and at -0.25 eV against the free molecule in rev-vdW-DF2. So no clear barrier over the gas was seen, but the potential may hide one further in. The layer moved by up to 0.3 Å in that relaxation, so a point further in may lie higher.", "rates": {"about": "By transition-state theory, at kT/h over the highest in free energy of the top and the two sides, with no tunnelling, diffusion or count of equivalent paths. Where two fragments meet, a constant is per site, and is to be multiplied by both coverages. The adsorbate's atoms vibrate harmonically on a rigid slab, with imaginary modes and those under 50 cm⁻¹ raised to that, which understates the entropy of what is loosely bound. They leave out the layer's own vibrations and the entropy of its arrangements.", "°C": [200, 300, 400], "forward": {"rev-vdW-DF2_zero_point_change_to_the_top_eV": -0.04, "rev-vdW-DF2_prefactor_over_the_top_at_300_°C_per_s": "2.2e+12", "log10_rate_constant_per_s": {"rev-vdW-DF2": [10.8, 11.0, 11.2], "r²SCAN+rVV10": [10.7, 11.0, 11.2], "optB88-vdW": [10.9, 11.2, 11.3], "RPBE": [12.6, 12.5, 12.5], "range": [1.9, 1.5, 1.3], "range_without_RPBE": [0.2, 0.2, 0.1]}}, "backward": {"rev-vdW-DF2_zero_point_change_to_the_top_eV": -0.05, "rev-vdW-DF2_prefactor_over_the_top_at_300_°C_per_s": "1.4e+12", "log10_rate_constant_per_s": {"rev-vdW-DF2": [-0.8, 1.5, 3.1], "r²SCAN+rVV10": [-1.6, 0.8, 2.5], "optB88-vdW": [-2.5, 0.0, 1.8], "RPBE": [-2.1, 0.4, 2.1], "range": [1.7, 1.5, 1.3], "range_without_RPBE": [1.7, 1.5, 1.3]}}, "from_the_gas": {"about": "Of an ideal gas that is trapped at every collision, and then either leaves or takes this step, on 15 sites a nm². It assumes a free way to where the path begins, which may be a ready hole in the layer, so the real chance may be orders of magnitude lower.", "collisions_per_site_and_s_at_10_Pa": [9900.0, 9000.0, 8300.0], "log10_chance_per_collision_if_the_way_in_is_free": {"rev-vdW-DF2": [-0.2, -0.5, -0.9], "r²SCAN+rVV10": [0.0, -0.1, -0.3], "optB88-vdW": [-0.6, -1.0, -1.3], "RPBE": [-7.2, -6.6, -6.1], "range": [7.2, 6.5, 5.8], "range_without_RPBE": [0.6, 0.9, 1.0]}}}, "in_rev-vdW-DF2": {"apart": {"SiH3Cl*": "Si to 1 Ni and 1 Si; H to 1 Ni", "H*": "H to 1 Si", "SiH2Cl*": "Si to 1 Si"}, "along_the_path": {"top": {"eV_against_the_top_on_the_structures_mesh": 0.0, "parting_Si1–H2_Å": 1.73, "bonded": "Si to 1 Ni and 1 Si; H to 1 Ni"}, "after": {"eV_against_the_top_on_the_structures_mesh": -0.32, "parting_Si1–H2_Å": 2.79, "bonded": "Si to 1 Ni and 1 Si; H to 1 Ni and 1 Si"}}, "at_the_top": {"bonds_to_the_slab_Å": {"Si1–Ni(s)": [2.38], "Si1–Si(s)": [2.57], "H2–Ni(s)": [1.56]}, "own_bonds_Å": {"Si1–H2": 1.73, "Si1–H3": 1.58, "Si1–H4": 1.5, "Si1–Cl5": 2.13}, "bader_charge_e": -0.23, "bader_charges_e": {"Si1": 2.13, "H2": -0.4, "H3": -0.57, "H4": -0.63, "Cl5": -0.76}, "work_function_eV": {"the_layer_alone": 3.83, "with_it": 4.1}, "wavenumbers_cm-1": "26i 57 84 118 248 418 437 532 606 738 908 1007 1501 1620 2082", "to_the_nearest_spectators_Å": ["H2–H(l) 2.33", "H4–H(l) 2.85", "Cl5–H(l) 3.19"], "structure_Å": "Si1 0.00 0.00 1.91; H2 0.34 -1.65 1.48; H3 -0.40 1.46 1.44; H4 -1.17 -0.30 2.79; Cl5 1.57 0.15 3.33; Ni(s) 0.13 -1.36 -0.04; Si(s) 1.51 0.49 -0.11; H(l) 0.08 -3.82 2.28; H(l) -2.70 -2.71 2.98; H(l) 4.48 1.32 2.74"}}, "notes": ["SiH3Cl* is bound differently on the clean face (no bond to the slab), so the two faces' values are of unlike states.", "Some of the clean face's values are from a cell of another width.", "On the clean face, the saddle's mode hardly changes the reacting Si–H distance, so it's mainly another motion, such as a turn, a slide or an approach to the slab.", "The two faces' tops are bound in unlike ways, so their difference includes a change of path.", "In RPBE the reactant lies above the free molecule at this structure, so barriers and rates from that state mean little there."], "doubts": ["Some of these results are doubtful; see the notes after them."], "notes_on_the_results": {"doubts": ["In rev-vdW-DF2 1 of 5 starts of SiH3Cl* didn't stay as they were. The lowest of those became SiH2Cl* + H*, 0.16 eV below the given state, which may be short-lived."]}, "run_times": ["a search for a fragment's layers with the learned potential PET-MAD (200 atoms): 2,948 s on 16 vCPUs (AMD EPYC).", "anneals by molecular dynamics, and relaxations with a learned potential, and not DFT (168 atoms): 89 s on one shared H100.", "relaxations with a learned potential, and not DFT (168 atoms): 2 s on one shared H100.", "rev-vdW-DF2 relaxation of a slab in our DFT code, 4 runs (168 atoms): 301 to 651 s each on 16 vCPUs (AMD EPYC).", "rev-vdW-DF2 single point on a slab in our DFT code, with a search for lower electronic states, 3 runs (168 to 173 atoms): 46 to 1,449 s each on 16 vCPUs (AMD EPYC, Intel Xeon).", "a search for a fragment's poses with the learned potential PET-MAD (125 atoms): 343 s on 16 vCPUs (AMD EPYC).", "a search for a step's saddles with the learned potential PET-MAD, 2 runs (125 to 173 atoms): 1,884 to 2,522 s each on 16 vCPUs (Intel Xeon).", "a search for a fragment's poses among spectators with the learned potential PET-MAD (173 atoms): 1,255 s on 16 vCPUs (Intel Xeon).", "rev-vdW-DF2 search for a saddle and its ends in our DFT code, with the learned potential PET-MAD choosing the steps (173 atoms): 3,017 s on 16 vCPUs (AMD EPYC).", "r²SCAN+rVV10 single point on a slab in our DFT code, with a search for lower electronic states, 2 runs (168 to 173 atoms): 475 to 481 s each on 16 vCPUs (AMD EPYC, Intel Xeon).", "optB88-vdW single point on a slab in our DFT code, with a search for lower electronic states, 2 runs (168 to 173 atoms): 129 to 131 s each on 16 vCPUs (AMD EPYC).", "RPBE single point on a slab in our DFT code, with a search for lower electronic states, 2 runs (168 to 173 atoms): 120 to 151 s each on 16 vCPUs (AMD EPYC, Intel Xeon).", "rev-vdW-DF2 force constants of an adsorbate by finite differences in our DFT code (173 atoms): 947 s on 16 vCPUs (AMD EPYC)."]}